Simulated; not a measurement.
{"formula": "CsRb2AcF6", "space_group": "C2/m", "property": "spin–orbit splittings at the band edges", "method": {"name": "r²SCAN with spin–orbit coupling", "program": "dft", "known_error": "In our tests on 11 semiconductors with no atom heavier than tellurium, r²SCAN's split-off energies were typically 5% under the measured ones (in Carrier and Wei, arXiv:cond-mat/0403409), while its gaps are usually too narrow, and its spin splittings have had only one test against measurement (Sakano et al., arXiv:1205.3005)."}, "notes": ["The bands, and so the gap, were made self-consistent with spin–orbit coupling, with no atom moved.", "The crystal has an inversion, which with time reversal keeps every level twofold, so no band's spins are split.", "The remaining notes are on the crystal's structure and ground state.", "The gap of a halide in r²SCAN is typically 25 to 35% too narrow, by our tests.", "With spin–orbit coupling a gap in r²SCAN is usually too narrow, so it needn't be nearer the real one than the gap without."], "structure": {"cell": {"a": 12.197, "b": 7.122, "c": 7.06, "beta": 124.5}, "sites": [["Cs", "2a", 0, 0, 0], ["Rb", "4i", 0.2488, 0, 0.7085], ["Ac", "2d", 0, 0.5, 0.5], ["F", "4i", 0.2876, 0, 0.1326], ["F", "8j", 0.0881, 0.2684, 0.3704]], "relaxed_in": "r²SCAN", "starting_structure": "a calculated one from the Alexandria database"}, "values": {"r²SCAN_gap_without_the_coupling_eV": 5.99, "r²SCAN_gap_with_the_coupling_eV": 5.78, "valence_top_at": "Γ", "conduction_bottom_at": "Γ", "valence_split_off_energy_eV": 0.58, "valence_spin_splitting_meV": 0, "valence_spin_splitting_coefficient_α_eV_Å": 0, "conduction_spin_splitting_meV": 0, "conduction_spin_splitting_coefficient_α_eV_Å": 0}, "ground_state": {"method": "r²SCAN", "program": "dft", "energy_above_hull_meV_per_atom": 88, "magnetic_order": "none"}, "notes_on_the_results": {"notes": ["Without the coupling, the valence edge at Γ has three levels within 241 meV. With it, the second pair of levels there lies 168 meV lower than the first, and the third 687 meV lower. That fits one threefold level which the crystal field has split, with a split-off energy of 577 meV, though the levels' orbitals weren't examined.", "Without the coupling, the conduction edge isn't a threefold level that lies clear of the other bands, so it gets no split-off energy."]}, "run_times": {"this_property": ["r²SCAN+SOC single point with band energies (10 atoms, 48 k-points, with a search for the band edges over many further k-points): 2.4 min on 16 vCPUs (Intel Xeon)."]}}